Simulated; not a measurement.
{"formula": "GdMoO4", "space_group": "I4_1/amd", "property": "Raman spectrum", "method": {"name": "harmonic modes at Γ, from force constants by displacements in r²SCAN+U", "program": "The DFT code, with our own scripts for the modes and their symmetries", "known_error": "In our tests on 11 magnets with a gap, ten of them with a U, half of 62 measured Raman lines were met within 1.2%, and nine in ten within 3.8%; none of those crystals had an imaginary mode at Γ."}, "notes": ["Only a few kinds of bond are examined in naming a mode's motion, so it may also stretch others.", "The magnetic order has less symmetry than the atoms, and the modes are averaged over its domains, so any splitting that it causes is left out.", "Scattering by magnons is left out.", "A negative frequency is an imaginary one.", "The remaining notes are on the crystal's structure and ground state.", "The gap in r²SCAN+U may be too narrow, but a U on Mo or W can also open a gap in a crystal that is really a metal.", "r²SCAN+U can choose the wrong magnetic order, or give one to a crystal that really has none."], "caution": "Some of these results are doubtful; see the notes after them.", "values": {"lines_allowed_by_symmetry": 12, "strongest_line_cm-1": null, "strongest_line_percent_of_area": null, "strongest_line_efficiency_1e-9_per_cm_per_sr": null, "total_efficiency_1e-9_per_cm_per_sr": null, "lines": [{"frequency_cm-1": -327, "symmetry": "B2g", "kinetic_energy_and_motion": "O 100%; bends MoO₄ groups"}, {"frequency_cm-1": 87, "symmetry": "Eg", "kinetic_energy_and_motion": "Gd 58%, Mo 35%"}, {"frequency_cm-1": 114, "symmetry": "B1g", "kinetic_energy_and_motion": "Gd 92%"}, {"frequency_cm-1": 127, "symmetry": "Eg", "kinetic_energy_and_motion": "O 72%, Mo 17%"}, {"frequency_cm-1": 204, "symmetry": "Eg", "kinetic_energy_and_motion": "O 40%, Gd 31%, Mo 29%"}, {"frequency_cm-1": 206, "symmetry": "B1g", "kinetic_energy_and_motion": "Mo 60%, O 32%; shifts MoO₄ groups"}, {"frequency_cm-1": 317, "symmetry": "Eg", "kinetic_energy_and_motion": "O 93%; bends MoO₄ groups"}, {"frequency_cm-1": 351, "symmetry": "A1g", "kinetic_energy_and_motion": "O 100%; bends MoO₄ groups"}, {"frequency_cm-1": 439, "symmetry": "B1g", "kinetic_energy_and_motion": "O 85%; bends MoO₄ groups"}, {"frequency_cm-1": 710, "symmetry": "Eg", "kinetic_energy_and_motion": "O 88%; stretches Mo–O antisymmetrically"}, {"frequency_cm-1": 782, "symmetry": "B1g", "kinetic_energy_and_motion": "O 81%, Mo 19%; stretches Mo–O antisymmetrically"}, {"frequency_cm-1": 888, "symmetry": "A1g", "kinetic_energy_and_motion": "O 100%; stretches Mo–O symmetrically"}], "optical_modes_by_where_symmetry_allows_them": {"Raman": "2A1g + 4B1g + B2g + 5Eg", "infrared": "3A2u + 4Eu", "neither Raman nor infrared": "A1u + A2g + B1u + 2B2u"}}, "structure": {"origin_choice": 2, "cell": {"a": 7.276, "c": 6.691}, "sites": [["Gd", "4a", 0, 0.75, 0.125], ["Mo", "4b", 0, 0.25, 0.375], ["O", "16h", 0, 0.0654, 0.189]], "relaxed_in": "r²SCAN+U (U = 2.7 eV on Mo)", "starting_structure": "a guess, made by putting other elements into another crystal's structure, and relaxing or resizing it with learned potentials"}, "ground_state": {"method": "r²SCAN+U", "program": "dft", "energy_above_hull_meV_per_atom": 116, "magnetic_order": "antiferromagnetic"}, "notes_on_the_results": {"notes": ["The lines' areas aren't calculated. The DFT code gives a magnet's only in a GGA, and in PBEsol without a U this one has no gap, or almost none.", "An imaginary frequency means that in r²SCAN+U the crystal would distort along that vibration. Moving the atoms along the vibration at 327i cm⁻¹ would lower the space group to Fddd.", "An imaginary mode, A1u at 199i cm⁻¹, isn't Raman-active, and so isn't among the lines.", "Its harmonic spectrum, by frozen waves, has a mode of 327i cm⁻¹ at Γ, so the crystal may distort at 0 K, and all of this is for the undistorted structure."]}, "run_times": {"this_property": ["r²SCAN+U finite-difference Γ-point phonons with their ground state (24 atoms, 72 k-points, spin-polarised): 6.8 min on 16 vCPUs (AMD EPYC).", "PBEsol single point (24 atoms, 36 k-points, spin-polarised): 12 s on 4 vCPUs (Intel Xeon).", "Together these used 1.8 vCPU-hours."]}}